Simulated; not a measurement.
{"formula": "Mg14AlCrO16", "space_group": "Pmmm", "property": "band gap", "method": {"name": "HSE06, without phonons or spin–orbit coupling", "program": "dft", "known_error": "In our tests on 44 magnetic insulators of 3d metals, HSE06 missed the measured gap, mostly an edge of absorption, by 0.7 eV on average, and was usually too wide."}, "notes": ["HSE06 can hold up moments and open a false gap in a compound that is really a metal, as many with one d electron or a mixed valence are.", "The remaining notes are on the crystal's structure and ground state.", "r²SCAN+U can choose the wrong magnetic order, or give one to a crystal that really has none."], "caution": "The crystal's structure or ground state is in some doubt; see the notes after the results.", "values": {"band_gap_eV": 0.8, "gap_type": null, "least_direct_gap_eV": null, "sizes_of_the_largest_moments_within_atomic_spheres_μB": {"Cr": 3.56}}, "structure": {"cell": {"a": 4.182, "b": 8.496, "c": 8.505}, "sites": [["Mg", "1a", 0, 0, 0], ["Mg", "1c", 0, 0, 0.5], ["Mg", "2o", 0.5, 0.2497, 0], ["Mg", "2p", 0.5, 0.2486, 0.5], ["Mg", "2s", 0.5, 0, 0.2514], ["Mg", "2t", 0.5, 0.5, 0.2519], ["Mg", "4u", 0, 0.2498, 0.2532], ["Al", "1e", 0, 0.5, 0], ["Cr", "1g", 0, 0.5, 0.5], ["O", "1b", 0.5, 0, 0], ["O", "1d", 0.5, 0, 0.5], ["O", "1f", 0.5, 0.5, 0], ["O", "1h", 0.5, 0.5, 0.5], ["O", "2m", 0, 0.2628, 0], ["O", "2n", 0, 0.2314, 0.5], ["O", "2q", 0, 0, 0.2424], ["O", "2r", 0, 0.5, 0.2134], ["O", "4v", 0.5, 0.2512, 0.2489]], "relaxed_in": "r²SCAN+U (U = 1 eV on Cr)", "starting_structure": "a calculated one from the Materials Project"}, "ground_state": {"method": "r²SCAN+U", "program": "dft", "energy_above_hull_meV_per_atom": 114, "band_gap_eV": 0.19, "magnetic_order": "antiferromagnetic"}, "notes_on_the_results": {"notes": ["Whether the gap is direct is left open, since the calculated cell, of 64 atoms, is nearly 32 copies of a smaller one, whose bands it folds together.", "The remaining notes are on the crystal's structure and ground state.", "The lowest calculated mixture of competing phases rests on the fitted energy of Cr, with which that metal's compounds are usually off by 0.1 eV for each of its atoms, and seldom by over 0.3. Alloys and other metal-rich compounds of Cr are left out in r²SCAN+U, and one of them might lower the mixture."]}, "run_times": {"this_property": ["HSE06 single point with band energies, 3 runs (64 atoms, 12 k-points, spin-polarised): from 68 s (bands at 4 k-points) to 84 s (bands at 5 k-points) on 32 vCPUs (AMD EPYC), summing to 3.9 min.", "PBEsol+U single point, 2 runs (64 atoms, 9 k-points, spin-polarised): 22 to 26 s each on 4 vCPUs (AMD EPYC).", "PBEsol+U search for the lowest filling of the orbitals (64 atoms, 9 k-points, spin-polarised, light settings): 62 s on 4 vCPUs (AMD EPYC).", "Together these used 2.2 vCPU-hours."]}}